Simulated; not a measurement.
{"formula": "Sr5Ga2As6", "space_group": "Pbam", "property": "electric field gradients and quadrupole couplings", "method": {"name": "r²SCAN+rVV10", "program": "dft", "known_error": "In our tests on 74 crystals, 83 quadrupole couplings of various elements lay typically 10% from the measured ones, and within 25% four times in five, though small ones can be far off."}, "notes": ["The gradients are for atoms at rest. Vzz is the tensor's principal value of largest size. A coupling is the size of eQVzz/h, for the isotope's tabulated quadrupole moment Q (Stone, IAEA, INDC(NDS)-0833, 2021). A site's number counts its element's sites in the structure's order."], "caution": "Some of these results are doubtful; see the notes after them.", "values": {"sites": {"Sr1": {"Vzz_1e21_V_per_m2": -2.98, "asymmetry": 0.48, "isotope": "87Sr", "quadrupole_coupling_size_MHz": 22.0, "highest_NQR_line_MHz": 3.6}, "Sr2": {"Vzz_1e21_V_per_m2": -2.08, "asymmetry": 0.82, "isotope": "87Sr", "quadrupole_coupling_size_MHz": 15.3, "highest_NQR_line_MHz": 2.41}, "Sr3": {"Vzz_1e21_V_per_m2": 4.72, "asymmetry": 0.39, "isotope": "87Sr", "quadrupole_coupling_size_MHz": 34.8, "highest_NQR_line_MHz": 5.73}, "Ga": {"Vzz_1e21_V_per_m2": 7.08, "asymmetry": 0.06, "isotope": "69Ga", "quadrupole_coupling_size_MHz": 29.3, "highest_NQR_line_MHz": 14.7}, "As1": {"Vzz_1e21_V_per_m2": -21.9, "asymmetry": 0.61, "Vzz_axis": "along a", "isotope": "75As", "quadrupole_coupling_size_MHz": 165, "highest_NQR_line_MHz": 87.3}, "As2": {"Vzz_1e21_V_per_m2": 29.3, "asymmetry": 0.72, "Vzz_axis": "towards a neighbouring As", "isotope": "75As", "quadrupole_coupling_size_MHz": 220, "highest_NQR_line_MHz": 119}, "As3": {"Vzz_1e21_V_per_m2": 17.1, "asymmetry": 0.4, "Vzz_axis": "towards a neighbouring Ga", "isotope": "75As", "quadrupole_coupling_size_MHz": 128, "highest_NQR_line_MHz": 65.9}}}, "structure": {"cell": {"a": 11.981, "b": 13.714, "c": 4.259}, "sites": [["Sr", "2a", 0, 0, 0], ["Sr", "4g", 0.0861, 0.2545, 0], ["Sr", "4g", 0.1734, 0.5158, 0], ["Ga", "4h", 0.177, 0.7106, 0.5], ["As", "4g", 0.1622, 0.8121, 0], ["As", "4h", 0.0113, 0.4094, 0.5], ["As", "4h", 0.1587, 0.1, 0.5]], "relaxed_in": "r²SCAN+rVV10", "starting_structure": "a calculated one from the Alexandria database"}, "ground_state": {"method": "r²SCAN+rVV10", "program": "dft", "energy_above_hull_meV_per_atom": 4, "magnetic_order": "none"}, "notes_on_the_results": {"notes": ["By Löwdin's projections, As1's p orbital along the axis of Vzz holds 1.48 electrons, and the two across it 1.16 each on average; As2's p orbital along the axis of Vzz holds 0.94 electrons, and the two across it 1.39 each on average; As3's p orbital along the axis of Vzz holds 1.15 electrons, and the two across it 1.41 each on average. These counts move charge from anions to cations, so they compare only between sites with like neighbours, and to about 0.03 electron. In our tests such counts followed large changes of a gradient, but not always those of about 10%.", "Where the asymmetry is near 1, Vzz's sign and axis say little.", "The remaining notes are on the crystal's structure and ground state.", "In r²SCAN+rVV10, a gap as narrow as this crystal's is often half the real one, or less."]}, "run_times": {"this_property": ["r²SCAN+rVV10 single point with electric field gradients (26 atoms, 56 k-points): 22 s on 16 vCPUs (Intel Xeon).", "r²SCAN+rVV10 single point (26 atoms, 56 k-points): 41 s on 16 vCPUs (Intel Xeon).", "Together these used 17 vCPU-minutes."]}}